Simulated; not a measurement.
{"formula": "Li7N2At", "space_group": "R3m", "property": "spin–orbit splittings at the band edges", "method": {"name": "r²SCAN with spin–orbit coupling", "program": "dft", "known_error": "In our tests on 11 semiconductors with no atom heavier than tellurium, r²SCAN's split-off energies were typically 5% under the measured ones (in Carrier and Wei, arXiv:cond-mat/0403409), while its gaps are usually too narrow, and its spin splittings have had only one test against measurement (Sakano et al., arXiv:1205.3005)."}, "notes": ["The bands, and so the gap, were made self-consistent with spin–orbit coupling, with no atom moved.", "The remaining notes are on the crystal's structure and ground state.", "Nearly all the compounds of At from which the hull is built are copies of like elements' compounds, so a missing competing phase is likelier than usual.", "Spin–orbit coupling, left out unless a result names it, is strong in At. In our r²SCAN tests it raised four astatides' formation energies by 0.2 eV per At atom, lowered KAtF₄'s by as much, and narrowed the astatides' gaps by up to 0.9 eV.", "The gap in r²SCAN is typically 20 to 30% too narrow, by our tests."], "structure": {"cell": {"a": 7.337, "c": 18.078}, "sites": [["Li", "3a", 0, 0, 0], ["Li", "3a", 0, 0, 0.1137], ["Li", "9b", 0.1154, 0.8846, 0.4113], ["Li", "9b", 0.1406, 0.8594, 0.1758], ["Li", "9b", 0.1733, 0.8267, 0.7247], ["Li", "9b", 0.2128, 0.7872, 0.9611], ["N", "3a", 0, 0, 0.2257], ["N", "9b", 0.1538, 0.8462, 0.0628], ["At", "3a", 0, 0, 0.6015], ["At", "3a", 0, 0, 0.8416]], "relaxed_in": "r²SCAN", "starting_structure": "a guess, made by putting other elements into another crystal's structure, with its cell estimated from like compounds, by learned potentials and a fit to DFT's volumes"}, "values": {"r²SCAN_gap_without_the_coupling_eV": 1.95, "r²SCAN_gap_with_the_coupling_eV": 1.92, "valence_top_at": "Γ", "conduction_bottom_at": "Γ", "valence_spin_splitting_meV": 0, "valence_spin_splitting_coefficient_α_eV_Å": "under 0.05", "conduction_spin_splitting_meV": 0, "conduction_spin_splitting_coefficient_α_eV_Å": "under 0.05"}, "ground_state": {"method": "r²SCAN", "program": "dft", "energy_above_hull_meV_per_atom": 0, "magnetic_order": "none"}, "notes_on_the_results": {"notes": ["Without the coupling, neither edge is a threefold level that lies clear of the other bands, so no split-off energy is given.", "Spins at the valence edge: the band's two branches lie within 1 meV of each other. Near Γ they have no splitting that is linear in k, or one with a coefficient under 0.05 eV Å.", "Spins at the conduction edge: the band's two branches lie within 1 meV of each other. Near Γ they have no splitting that is linear in k, or one with a coefficient under 0.05 eV Å. The fit gives about 0.023, which is too small to be resolved here.", "The remaining notes are on the crystal's structure and ground state.", "The crystal's relaxation began in space group Cm with 20 atoms in the primitive cell, and ended within 0.03 Å of the higher symmetry of space group R3m."]}, "run_times": {"this_property": ["r²SCAN+SOC single point with band energies (20 atoms, 3×3×3 k-mesh, with a search for the band edges over many further k-points): 2.1 min on 16 vCPUs (AMD EPYC)."]}}